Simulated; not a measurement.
{"formula": "Yb6IrO12", "space_group": "R-3", "property": "relaxed structure and formation energy", "method": {"name": "r²SCAN", "program": "our DFT code", "known_error": "On oxides and halides in our tests, it missed measured formation enthalpies by 0.07 eV per atom and volumes by 1% on average. Its competing phases and elements may have used any of our builds. Put on one zero, their energies agreed within 0.13 meV per atom in nine of ten, but about one magnetic run in fifty ended in another state."}, "notes": ["A learned potential took the relaxation's first steps, and DFT finished it. No distortion of lower symmetry was looked for, except any that an order of spins or orbitals brings, so the crystal may be unstable against one.", "The values with spin–orbit coupling rest on a further run, with no atom moved and the spins started along c. All the others leave it out. In our tests on six compounds, our DFT code and VASP differed by 0.01 eV per atom on average in the coupling's effect on the formation energy.", "The hull is built from a list of measured and predicted phases of these elements, in the same method. Most of those were relaxed by a learned potential and then loosely by DFT, which in a few left the potential's cell as it was.", "In our tests the cohesive energies of 22 transition metals missed by 0.4 eV per atom on average, and a compound carries its elements' errors in proportion.", "A label such as O1 counts that element's sites, in the structure's order.", "The formation energy is relative to fcc Yb, fcc Ir and O₂ molecules.", "Our list of phases has no other structure of this formula, so none was compared.", "r²SCAN binds trivalent Yb too weakly, by about 0.6 eV for each Yb atom beyond its usual error, and divalent YbCl₂ by 0.4, in our tests against measurement. It also puts Yb's filled 4f levels too high, which narrows the gap of a compound of divalent Yb or closes it.", "Its two gaps alone don't show whether spin–orbit coupling has inverted the bands.", "Beside the open 4f shell of trivalent Ce, Eu or Yb, the gap in r²SCAN usually opens at the 4f levels, and was 4 to 8 times too narrow in our tests on five oxides.", "With spin–orbit coupling a gap in r²SCAN is usually too narrow, unless the bands are inverted, so it needn't be nearer the real one than the gap without.", "The magnetic orders were compared without spin–orbit coupling, which is strong on Ir, and can change which is lowest.", "r²SCAN can choose the wrong magnetic order, or give one to a crystal that really has none."], "structure": {"cell": {"a": 9.592, "c": 9.156}, "sites": [["Yb", "18f", 0.0433, 0.2553, 0.6464], ["Ir", "3a", 0, 0, 0], ["O", "18f", 0.0322, 0.2231, 0.4], ["O", "18f", 0.0417, 0.1898, 0.8887]], "relaxed_in": "r²SCAN", "before_relaxation": {"source": "a guess, made by putting other elements into another crystal's structure, and relaxing or resizing it with learned potentials", "space_group": "R-3", "cell": {"a": 9.598, "c": 9.158}, "sites": [["Yb", "18f", 0.0435, 0.2556, 0.6463], ["Ir", "3a", 0, 0, 0], ["O", "18f", 0.0315, 0.2231, 0.3997], ["O", "18f", 0.0416, 0.191, 0.8878]]}}, "values": {"formation_energy_eV_per_atom": -2.94, "energy_above_hull_meV_per_atom": 0, "cohesive_energy_eV_per_atom": 5.75, "band_gap_eV": 0.46, "gap_is_direct": false, "least_direct_gap_eV": 0.54, "density_g_per_cm3": 9.71, "volume_Å3_per_atom": 12.8, "magnetic_order": "ferromagnetic", "kind_of_order_is_decided_in_this_method": true, "net_moment_μB_per_formula_unit": 9.0, "formation_energy_with_spin_orbit_eV_per_atom": -2.983, "band_gap_with_spin_orbit_eV": 0.25, "dimensions_of_bonding": 3, "is_polar": false, "nearest_neighbours_Å": {"Ir–O": 1.95, "Yb–O": 2.15}, "neighbours": {"Yb": "7 O at 2.15 to 2.56 Å", "Ir": "6 O at 1.95 Å [IrO₆ octahedron, angles 85 to 95°]", "O1": "4 Yb at 2.15 to 2.27 Å", "O2": "1 Ir at 1.95 Å and 3 Yb (1 at 2.30, 1 at 2.36 and 1 at 2.56 Å)"}, "shortest_distances_of_other_pairs_Å": {"Yb–Yb": 3.51, "Yb–Ir": 3.52}, "lowest_mixture_of_other_formulas": [{"formula": "Yb3IrO7", "space_group": "Cmcm", "share_of_atoms": 0.579, "formation_energy_eV_per_atom": -2.637, "structure_is_by_analogy": true}, {"formula": "Yb2O3", "space_group": "Ia-3", "share_of_atoms": 0.395, "formation_energy_eV_per_atom": -3.469, "structure_is_from": "the Materials Project"}, {"formula": "O2", "space_group": "C2/m", "share_of_atoms": 0.026, "formation_energy_eV_per_atom": -0.028, "structure_is_from": "the Materials Project"}], "energy_above_that_mixture_meV_per_atom": -43}, "notes_on_the_results": {"notes": ["Through its 7 O, Yb shares edges with 8 Yb and 1 Ir, and corners with 2 Yb and 1 Ir. Through its 6 O, Ir shares edges with 6 Yb, and corners with 6 Yb.", "The relaxed crystal is itself among the listed phases, one built by analogy with a form of Sm₆IrO₁₂.", "The band gap is indirect, from Γ to the zone-boundary point k = (0.5, 0.5, 0). Both edges of the gap belong to the minority spin. The least direct gap within one spin lies at Γ. Here k is in the reciprocal axes of the conventional cell."]}, "run_times": {"relaxation_and_ground_state": ["The learned potential PET-MAD, first guess at the structure, which DFT may not use (19 atoms): 14 s on 4 vCPUs (AMD EPYC).", "Our DFT code, r²SCAN single point, 5 runs (19 atoms): from 17 s (54 k-points, light settings) to 37 s (54 k-points, spin-polarised) on 4 vCPUs (Intel Xeon), summing to 2.4 min.", "Our DFT code, r²SCAN single point, 8 runs (spin-polarised): from 10 s (38 atoms, 3×3×3 k-mesh, light settings) to 1.7 min (76 atoms, 48 k-points) on 16 vCPUs, summing to 4.2 min.", "Our DFT code, r²SCAN relaxation (19 atoms, 81 k-points, spin-polarised, 6 steps): 26 s on 16 vCPUs (Intel Xeon).", "Our DFT code, r²SCAN single point with band energies, 3 runs (19 atoms, spin-polarised): from 15 s (192 k-points, bands at 17 k-points) to 21 s (192 k-points, bands at 108 k-points) on 16 vCPUs, summing to 55 s.", "Our DFT code, r²SCAN+SOC single point with band energies, 2 runs (19 atoms, 54 k-points): 26 s (bands at 17 k-points) and 53 s (with a search for the band edges over many further k-points) on 16 vCPUs (Intel Xeon).", "Together these used 2.0 vCPU-hours."]}}